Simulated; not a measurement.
{"formula": "Cu2GeS3", "space_group": "Cc", "property": "an insulator's optical gap, which is its quasiparticle gap less the exciton's binding", "method": {"name": "G₀W₀ with the Wannier–Mott model, starting from the crystal as relaxed in r²SCAN", "program": "dft", "as_run": ["Optical gap by G₀W₀, with the Wannier–Mott model in place of the Bethe–Salpeter equation, in the DFT code, from r²SCAN's states on its structure from r²SCAN. Spin–orbit coupling, phonons and the ions' screening are left out."], "by_quantity": ["optical gap: G₀W₀ and the Wannier–Mott model, for the lowest exciton, which may be dark or indirect; with the binding by the Wannier–Mott model"], "in_general": "The lowest singlet exciton's binding energy is taken off G₀W₀'s gap from r²SCAN. Spin–orbit coupling, phonons and the ions' screening are left out. The result missed 45 measured optical gaps above 3 eV by 0.4 eV on average, against HSE06's 0.8. It averaged 0.3 eV too low above 5 eV. Those tests extrapolated the basis, where this calculation takes the DFT code's correction for it, and their errors needn't hold where compact d or f levels form a band edge. The DFT code calculates the quasiparticle levels and solves the equation. Our own scripts extrapolate both in k-points, apply the DFT code's correction for the incomplete basis, subtract the binding from the gap, and use the Wannier–Mott formula for an exciton that is too wide.", "caveats": ["No parameter was fitted to measurement, but r²SCAN is G₀W₀'s usual start here because it came nearest to measured gaps in tests, which may have included this crystal."]}, "notes": ["Optical gap by G₀W₀, with the Wannier–Mott model in place of the Bethe–Salpeter equation, in the DFT code, from r²SCAN's states on its structure from r²SCAN. Spin–orbit coupling, phonons and the ions' screening are left out."], "caution": "Some of these results are doubtful; see the notes after them.", "structure": {"cell": {"a": 6.423, "b": 11.211, "c": 6.443, "beta": 109.05}, "sites": [["Cu", "4a", 0, 0.0848, 0], ["Cu", "4a", 0.0043, 0.2521, 0.4993], ["Ge", "4a", 0.02, 0.4126, 0.0186], ["S", "4a", 0.3796, 0.0824, 0.1328], ["S", "4a", 0.3807, 0.2471, 0.6259], ["S", "4a", 0.384, 0.4155, 0.1243]], "relaxed_in": "r²SCAN", "starting_structure": "a calculated one from the Materials Project"}, "values": {"optical_gap_by_G₀W₀_and_the_Wannier–Mott_model_in_eV": "1.01 (with the binding by the Wannier–Mott model)", "energy_of_the_lowest_direct_exciton_by_G₀W₀_and_the_Wannier–Mott_model_in_eV": 1.01, "excess_of_the_least_direct_gap_over_the_band_gap_by_G₀W₀_before_the_exciton_in_eV": 0, "binding_energy_of_the_exciton_that_the_optical_gap_counts_in_eV": "0.01 (by the Wannier–Mott model)", "band_gap_by_G₀W₀_before_the_exciton_in_eV": 1.02, "is_found_to_have_a_dark_or_weak_lowest_exciton_with_no_bright_line_within_0.4_eV_(counted_as_no_if_its_brightness_isn't_calculated)": false}, "notes_on_the_results": {"notes": ["Band gap by G₀W₀: 1.02 eV, direct, at Γ.", "The bands' curvature at r²SCAN's least direct gap suggests an exciton with a radius of 68 Å, too wide for the equation's k-meshes, so the equation wasn't tried. The Wannier–Mott model stands in, with r²SCAN's masses and an electronic permittivity of 11.53 by perturbation theory. It gives a binding energy of 0.01 eV. The exciton's brightness isn't calculated.", "Optical gap: 1.01 eV, with a numerical error of about 0.25 eV. That error's share from the basis isn't measured for this crystal, but is taken as 40% of G₀W₀'s correction for it, and at least 0.25 eV.", "The compact d levels of Cu converge very slowly with the basis in GW, so where they form a band edge, the gap rests on the DFT code's correction for that basis, and may be off by a few tenths of an eV."], "on_the_method": {"caveats": ["The bands' curvature at r²SCAN's least direct gap suggests an exciton with a radius of 68 Å, too wide for the equation's k-meshes, so the equation wasn't tried. The Wannier–Mott model stands in, with r²SCAN's masses and an electronic permittivity of 11.53 by perturbation theory. It gives a binding energy of 0.01 eV.", "The compact d levels of Cu converge very slowly with the basis in GW, so where they form a band edge, the gap rests on the DFT code's correction for that basis, and may be off by a few tenths of an eV."], "uncertainty_of_the_calculation": {"optical gap": "0.25 eV"}}}, "run_times": {"this_calculation": ["G₀W₀@r²SCAN quasiparticle energies with their ground state (12 atoms, 3×3×3 k-mesh, 568 bands, 100 eV screening cutoff): 28 s on 16 vCPUs (Intel Xeon).", "G₀W₀@r²SCAN quasiparticle energies with their ground state (12 atoms, 4×4×4 k-mesh, 568 bands, 100 eV screening cutoff): 60 s on 60 vCPUs (AMD EPYC).", "G₀W₀@r²SCAN quasiparticle energies without the basis correction, with their ground state (12 atoms, 4×4×4 k-mesh, 568 bands, 100 eV screening cutoff): 72 s on 16 vCPUs (Intel Xeon).", "G₀W₀@r²SCAN quasiparticle energies with the basis correction, with their ground state (12 atoms, 4×4×4 k-mesh, 365 bands, 100 eV screening cutoff): 76 s on 16 vCPUs (Intel Xeon).", "r²SCAN single point with band energies (12 atoms, 108 k-points, bands at 27 k-points): 20 s on 4 vCPUs (AMD EPYC).", "r²SCAN single point with band energies (12 atoms, 192 k-points, bands at 53 k-points): 22 s on 16 vCPUs (AMD EPYC).", "r²SCAN DFPT permittivity and Born charges with their ground state (12 atoms, 360 k-points, 2,304-point k-mesh for the field's response in a reduced basis): 9.1 min on 32 vCPUs (AMD EPYC).", "Together these used 6.8 vCPU-hours."]}}